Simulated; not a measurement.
{"formula": "Mg3HgS4", "space_group": "Pmn2_1", "property": "point defect", "of": {"defect": "Hg on S's site", "site_is_one_of": [["S", "2a", 0, 0.1791, 0.6277], ["S", "2a", 0, 0.8351, 0.1064], ["S", "4b", 0.2413, 0.3389, 0.1282]]}, "method": {"name": "DD-RSH-CAM supercell at one k-point, with the atoms held where r²SCAN left them after a search in PBEsol, and corrected for its size", "program": "VASP 6.6.1, with our DFT code for the band gap and the permittivities, and pydefect 0.10.1 for the correction", "known_error": "This sort of defect wasn't checked systematically, but donors' levels deeper than 0.1 eV were 0.4 eV from measured ones on average, and anion vacancies' 0.2 eV."}, "notes": ["Charges from +2 to −4 were calculated, in a supercell of 48 atoms whose images lie 9.6 Å apart. There, at one mean-value k-point, away from Γ, VASP relaxed 24 defect structures with PBEsol, and then, with r²SCAN, the best at each charge that the defect held. A relaxation stops, often at its first step in the second functional, once it is predicted to gain under 4 meV more in the first or 8 meV in the second, and that gain is counted. One that runs out of steps may have up to 50 meV left. The size correction (after Kumagai and Oba) uses a static permittivity of 8.0 to 8.7 by axis.", "VASP then ran DD-RSH-CAM on seven of the defect's structures and on the perfect cell, with the atoms held. Those are the states that were stable in r²SCAN or might become so, and the hybrid hasn't tested any other charge. The valence-band top is the perfect cell's highest level, moved by r²SCAN's step from its k-point to the true top, and the gap of 4.1 eV is DD-RSH-CAM's by our DFT code. These values leave out spin–orbit coupling, which hardly changes the ground state's gap. DD-RSH-CAM's share of exact exchange falls from 100% at short range to 22% at long range, which is the inverse of the crystal's electronic permittivity, and is half way between at 0.4 Å.", "The remaining notes are on the crystal's structure and ground state.", "The gap in r²SCAN is typically 20 to 30% too narrow, by our tests."], "caution": "Some of these results are doubtful; see the notes after them.", "values": {"host_band_gap_eV": 4.06, "stable_charges": [2, 0, -2], "further_charges_may_be_stable": true, "transition_levels": [{"charges": "+2/0", "above_valence_band_eV": 2.64, "below_conduction_band_eV": 1.42}, {"charges": "0/-2", "above_valence_band_eV": 3.77, "below_conduction_band_eV": 0.29}]}, "structure": {"cell": {"a": 8.114, "b": 7.025, "c": 6.585}, "sites": [["Mg", "2a", 0, 0.1684, 0], ["Mg", "4b", 0.2501, 0.6662, 0.0005], ["Hg", "2a", 0, 0.8333, 0.4975], ["S", "2a", 0, 0.1791, 0.6277], ["S", "2a", 0, 0.8351, 0.1064], ["S", "4b", 0.2413, 0.3389, 0.1282]], "relaxed_in": "r²SCAN", "starting_structure": "a calculated one from the Alexandria database"}, "ground_state": {"method": "r²SCAN", "program": "our DFT code", "energy_above_hull_meV_per_atom": 29, "magnetic_order": "none"}, "notes_on_the_results": {"notes": ["As the Fermi level rises through the gap, the defect's charge seems to go from +2 to 0, then −2. (+2/0) lies 2.64 eV above the valence-band top and 1.42 eV below the conduction-band bottom. It takes more than one electron at once (negative U), and there the charge +1 lies 0.26 eV higher. (0/−2) lies 3.77 eV above the valence-band top and 0.29 eV below the conduction-band bottom. It takes more than one electron at once (negative U), and there the charge −1 lies 0.25 eV higher.", "Counting from the valence-band top, the study from r²SCAN's energies, in HSE06's gap of 3.2 eV, has (+2/0) at 1.93 eV; (0/−2) at 3.07 eV. That puts (+2/0) 1.29 eV and (0/−2) 0.15 eV below HSE06's conduction-band bottom.", "At a charge of −2, it has 1 Hg at 2.78 Å, 3 S at 2.90 to 3.23 Å and 4 Mg at 2.95 to 3.31 Å, where S had 3 Mg at 2.45 Å and 1 Hg at 2.58 Å (of which 1 Mg is now 4.67 Å away), and lies 2.0 Å off the site, and 2 Hg atoms have moved 1.9 to 2.0 Å off their sites. At a charge of 0, it has 3 Mg at 2.76 to 3.24 Å, 1 Hg at 3.02 Å and 2 S at 3.20 to 3.24 Å, where S had 3 Mg at 2.45 Å and 1 Hg at 2.58 Å, and lies 1.2 Å off the site, and one Mg atom has moved 1.6 Å away from the defect's site. At a charge of +2, it has 3 Mg at 3.05 to 3.10 Å and 1 Hg at 3.07 Å, where S had 3 Mg at 2.45 Å and 1 Hg at 2.58 Å, and lies 0.3 Å off the site, and one Hg atom has moved 0.8 Å away from the defect's site.", "At a charge of −4 at least one starting structure didn't settle, or rearranged the whole cell, and is left out. It didn't settle on every site, so a lower one may have been missed. That near the conduction-band bottom, and at so high a charge, (0/−2) may not lie in the gap at all, given the error of the correction for the cell's size.", "At a charge of −2 it has moved so far that it is really an interstitial beside a vacancy. Only the nearest neighbours are listed, so longer bonds may be left out.", "The study in r²SCAN has these doubts, which the hybrid hasn't tested. A separate search, for the crystal's doping limits, found this defect lower, with a formation energy at the valence-band top of −1.18 eV at a charge of +2 and 1.06 eV at +1, though perhaps on another site. So a stable charge or a level may be missing or wrong here."]}, "run_times": {"this_property": ["Our DFT code, r²SCAN DFPT permittivity and Born charges with their ground state (16 atoms, 48 k-points, further k-points of its own for the field's response): 29 s on 16 vCPUs (AMD EPYC).", "Our DFT code, RPA@r²SCAN dielectric matrix at one q-point with its ground state (16 atoms, 2 k-points, 1,566 empty bands, 150 eV screening cutoff): 45 s on 16 vCPUs (AMD EPYC).", "Our DFT code, DD-RSH-CAM single point (16 atoms, 36 k-points): 2.4 min on 16 vCPUs (AMD EPYC).", "Our DFT code, r²SCAN single point (16 atoms, 36 k-points): 15 s on 4 vCPUs (AMD EPYC).", "Our DFT code, HSE06 single point (16 atoms, 36 k-points): 96 s on 16 vCPUs (AMD EPYC).", "Our DFT code, r²SCAN single point with band energies (16 atoms, 54 k-points, bands at 4 k-points): 17 s on 4 vCPUs (AMD EPYC).", "Our DFT code, r²SCAN DFPT Γ-point phonons, permittivity and Born charges with their ground state (16 atoms, 48 k-points, further k-points of its own for the field's response): 66 s on 16 vCPUs (AMD EPYC).", "pydefect, finite-size charge corrections, 32 runs: 2 to 3 s each on 4 vCPUs, summing to 69 s.", "Its runs, timed or not, include those on the perfect crystal, and the semilocal search for the defect's structures."]}}